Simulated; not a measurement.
{"formula": "LiAcOI2", "space_group": "P4/nmm", "property": "electric field gradients and quadrupole couplings", "method": {"name": "r²SCAN+rVV10", "program": "dft", "known_error": "In our tests on 74 crystals, 83 quadrupole couplings of various elements lay typically 10% from the measured ones, and within 25% four times in five, though small ones can be far off."}, "notes": ["The gradients are for atoms at rest. Vzz is the tensor's principal value of largest size. A coupling is the size of eQVzz/h, for the isotope's tabulated quadrupole moment Q (Stone, IAEA, INDC(NDS)-0833, 2021). A site's number counts its element's sites in the structure's order.", "Spin–orbit coupling is left out, which can move the gradients at and beside I. In our tests it moved some heavy elements' by next to nothing, and Bi's in Bi₂Se₃ by over half.", "We haven't compared a gradient at Ac with measurement, so the known error doesn't cover it.", "The remaining notes are on the crystal's structure and ground state.", "The gap in r²SCAN+rVV10 is typically 20 to 30% too narrow, by our tests.", "With spin–orbit coupling a gap in r²SCAN+rVV10 is usually too narrow, so it needn't be nearer the real one than the gap without."], "caution": "The crystal's structure or ground state is in some doubt; see the notes after the results.", "values": {"sites": {"Li": {"Vzz_1e21_V_per_m2": 0.0}, "Ac": {"Vzz_1e21_V_per_m2": 24.5, "asymmetry": 0.0}, "O": {"Vzz_1e21_V_per_m2": 0.45, "asymmetry": 0.0, "isotope": "17O", "quadrupole_coupling_size_MHz": 0.279, "highest_NQR_line_MHz": 0.084}, "I1": {"Vzz_1e21_V_per_m2": -1.27, "asymmetry": 0.0, "Vzz_axis": "along c (towards a neighbouring Li)", "isotope": "127I", "quadrupole_coupling_size_MHz": 21.2, "highest_NQR_line_MHz": 6.35}, "I2": {"Vzz_1e21_V_per_m2": -3.04, "asymmetry": 0.0, "Vzz_axis": "along c (towards a neighbouring Li)", "isotope": "127I", "quadrupole_coupling_size_MHz": 50.7, "highest_NQR_line_MHz": 15.2}}}, "structure": {"origin_choice": 2, "cell": {"a": 4.279, "c": 15.14}, "sites": [["Li", "2c", 0.25, 0.25, 0.4153], ["Ac", "2c", 0.25, 0.25, 0.9173], ["O", "2a", 0.75, 0.25, 0], ["I", "2c", 0.25, 0.25, 0.205], ["I", "2c", 0.25, 0.25, 0.6023]], "relaxed_in": "r²SCAN+rVV10", "starting_structure": "a calculated one from the Alexandria database"}, "ground_state": {"method": "r²SCAN+rVV10", "program": "dft", "energy_above_hull_meV_per_atom": 10, "magnetic_order": "none"}, "notes_on_the_results": {"notes": ["By Löwdin's projections, I1's p orbital along the axis of Vzz holds 1.77 electrons, and the two across it 1.74 each on average; I2's p orbital along the axis of Vzz holds 1.90 electrons, and the two across it 1.89 each on average. These counts move charge from anions to cations, so they compare only between sites with like neighbours, and to about 0.03 electron. In our tests an imbalance of under 0.2 electron followed the gradient poorly.", "At Li, Vzz is under 0.005 in size, and is counted as zero.", "The remaining notes are on the crystal's structure and ground state.", "The crystal's strongest bonds, judged by their lengths, formed layers before its relaxation, and now form a three-dimensional network."]}, "run_times": {"this_property": ["r²SCAN+rVV10 single point with electric field gradients (10 atoms, 144 k-points): 48 s on 4 vCPUs (Intel Xeon).", "r²SCAN+rVV10 single point (10 atoms, 144 k-points): 46 s on 4 vCPUs (Intel Xeon).", "Together these used 6.3 vCPU-minutes."]}}